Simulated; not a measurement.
{"formula": "BiCuOSe", "space_group": "P4/nmm", "property": "sound speeds, the Debye temperature, and rough estimates of the thermal conductivity", "method": {"name": "Christoffel's equation for sound, starting from the crystal as relaxed in revTPSS", "program": "VASP 6.6.1", "run_in": "revTPSS", "by_quantity": ["Debye temperature, longitudinal speed of sound, transverse speed of sound: revTPSS, from the elastic constants"], "in_general": "The elastic constants, from strained cells in the ground state's own method, give the speeds and the Debye temperature. Cahill's model gives the conductivity of a glass, and Slack's formula a rough one for the crystal, with no scattering calculated and the anharmonicity guessed from Poisson's ratio. In our test on 51 measured crystals, with r²SCAN's elastic constants, Slack's was typically off by a factor of 2.6, either way. The ground state's own program gives the stresses. Our own scripts fit the elastic constants to them, and apply the published formulas."}, "values": {"longitudinal_sound_speed_of_a_polycrystal_in_km/s": 3.89, "shear_sound_speed_of_a_polycrystal_in_km/s": 2.01, "Debye_mean_of_the_sound_speeds_in_km/s": 2.23, "highest_sound_speed_in_any_direction_in_km/s": 4.24, "lowest_sound_speed_in_any_direction_in_km/s": 1.73, "acoustic_impedance_of_a_polycrystal_in_MRayl": 35.0, "Debye_temperature_from_the_elastic_constants_in_K": 259, "least_lattice_thermal_conductivity_at_300_K_by_Cahill's_model_in_W/(m_K)": 0.63, "lattice_thermal_conductivity_at_300_K_by_Slack's_formula_in_W/(m_K)": 2.9}, "structure": {"origin_choice": 2, "cell": {"a": 3.915, "c": 8.857}, "sites": [["Bi", "2c", 0.25, 0.25, 0.3572], ["Cu", "2a", 0.75, 0.25, 0], ["O", "2b", 0.75, 0.25, 0.5], ["Se", "2c", 0.25, 0.25, 0.8254]], "relaxed_in": "revTPSS", "starting_structure": "a calculated one from the Materials Project"}, "notes_on_the_results": {"notes": ["Sound, from the elastic constants by VASP's revTPSS: in a polycrystal 3.89 km/s lengthwise and 2.01 in shear, from a bulk modulus of 87.6 GPa, a shear modulus of 36.3 GPa and a density of 8.99 g/cm³. Its acoustic impedance is 35.0 MRayl.", "The three waves' speeds in km/s are 4.13, 2.33 and 2.02 along a; 3.27, 2.02 and 2.02 along c. Over all directions they range from 1.73 to 4.24.", "Debye temperature: 259 K, from a mean speed of 2.23 km/s, which is over the single crystal's directions and weights the slowest waves most.", "Cahill's model gives 0.63 W/(m K) at 300 K for the conductivity that its lattice would have as a glass, which is roughly the least that it could have.", "Slack's formula gives 2.9 W/(m K) at 300 K, for 8 atoms in the primitive cell and a Grüneisen parameter of 1.89, which is only guessed from Poisson's ratio, 0.32. No scattering of phonons was calculated."]}, "run_times": {"this_calculation": ["The learned potential PET-OMat, finite-difference Hessian to precondition DFT's relaxation, 5 runs (8 atoms): 9 to 13 s each on 4 vCPUs (AMD EPYC), summing to 54 s.", "VASP, revTPSS relaxation in a fixed cell for the elastic constants, 4 runs (8 atoms, 2,312 k-points, 3 steps): 10 to 29 min each on 32 vCPUs (AMD EPYC), summing to 74 min.", "VASP, revTPSS relaxation in a fixed cell for the elastic constants (8 atoms, 2,312 k-points, 2 steps): 7.3 min on 16 vCPUs (AMD EPYC).", "VASP, revTPSS single point for the elastic constants (8 atoms, 2,312 k-points): 4.1 min on 16 vCPUs (AMD EPYC).", "Together these used 43 vCPU-hours."]}}